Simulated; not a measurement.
{"formula": "(VO)2(SeO3)3", "space_group": "P2_1/c", "property": "orbital make-up of the electronic states", "method": {"name": "r²SCAN, with Löwdin's projections of the states", "program": "our DFT code", "known_error": "In our tests on 61 crystals, our DFT code and VASP agreed within 0.05 eV on a centre and 1 point on a share nine times in ten, but another choice of orbitals often changes a share by 10 to 60% of itself, and typically moves a centre by 0.1 eV, or by 0.3 for an early metal's d and 0.7 for a metal's p."}, "notes": ["Our DFT code projects the states on free atoms' orbitals, made orthogonal by Löwdin's method, and our own script averages over energy, so counts and shares are approximate.", "A shell's centre is the mean energy of the middle 80% of its filled states, over all its element's atoms, and its marks are the means around their 10% and 90% points. Its count includes its share of the bonds, so a formally empty shell has one too.", "What a shell has below the lowest energy that is counted, as in the 2s bands of N, O and F, is left out, so its count can be short.", "Energies are from the valence-band top, and states are counted down to −12 eV. A shell may have gaps between its marks, so its centre is a mean and needn't be a level. Weight in a distant band can pull a mark far out, and the centre too.", "The shares of the highest filled and the lowest empty state are means over any states that are degenerate with them. Those within 0.3 eV can differ, since a flatter band nearby can outweigh that state.", "The rest of the states lies in shells that aren't named, such as most elements' outer s, or in no orbital, as between the atoms. Most metals' empty p shells aren't projected on, so their neighbours' counts and shares take in part of that weight.", "These states are calculated without spin–orbit coupling, which would split Se 4p.", "The remaining notes are on the crystal's structure and ground state.", "In our tests on thirteen oxides of pentavalent V, the gap in r²SCAN was from 13% narrower than the measured one to 30% wider, and more often wider."], "values": {"filled_shells": {"V 3d": {"electrons_per_atom": 2.9, "centre_eV": -3.49, "lower_mark_eV": -5.9, "upper_mark_eV": -1.8}, "Se 4p": {"electrons_per_atom": 2.0, "centre_eV": -4.73, "lower_mark_eV": -6.3, "upper_mark_eV": -1.0}, "O 2p": {"electrons_per_atom": 4.8, "centre_eV": -2.68, "lower_mark_eV": -6.0, "upper_mark_eV": -0.6}}, "shares_within_0.3_eV_of_the_valence_band_top_percent": {"O 2p": 79, "Se 4p": 9, "V 3d": 2, "the rest": 10}, "shares_within_0.3_eV_of_the_conduction_band_bottom_percent": {"V 3d": 75, "O 2p": 19, "Se 4p": 4, "the rest": 3}, "shares_of_the_highest_filled_state_percent": {"O 2p": 78, "Se 4p": 9, "V 3d": 2, "the rest": 11}, "shares_of_the_lowest_empty_state_percent": {"V 3d": 76, "O 2p": 14, "Se 4p": 6, "the rest": 3}}, "structure": {"cell": {"a": 15.101, "b": 6.348, "c": 9.246, "beta": 93.2}, "sites": [["V", "4e", 0.0867, 0.0176, 0.3583], ["V", "4e", 0.3406, 0.5516, 0.6494], ["Se", "4e", 0.1167, 0.5093, 0.2857], ["Se", "4e", 0.2995, 0.1356, 0.4634], ["Se", "4e", 0.447, 0.645, 0.3646], ["O", "4e", 0.0394, 0.5103, 0.1387], ["O", "4e", 0.0755, 0.1841, 0.8905], ["O", "4e", 0.0847, 0.7173, 0.3859], ["O", "4e", 0.109, 0.0274, 0.1962], ["O", "4e", 0.1955, 0.0256, 0.4661], ["O", "4e", 0.2742, 0.1078, 0.0057], ["O", "4e", 0.2739, 0.7224, 0.7031], ["O", "4e", 0.3113, 0.1767, 0.283], ["O", "4e", 0.385, 0.727, 0.5065], ["O", "4e", 0.4387, 0.6121, 0.7766], ["O", "4e", 0.449, 0.1678, 0.0663]], "relaxed_in": "r²SCAN", "starting_structure": "a calculated one from the Materials Project"}, "ground_state": {"method": "r²SCAN", "program": "our DFT code", "energy_above_hull_meV_per_atom": 0, "magnetic_order": "none"}, "run_times": {"this_property": ["Our DFT code, r²SCAN single point with density of states (64 atoms, 36 k-points, 216-point k-mesh for the density of states): 4.8 min on 16 vCPUs (AMD EPYC)."]}}